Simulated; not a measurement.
{"formula": "Y3ScAg4", "space_group": "P4/mmm", "property": "optical response and colour of a metal", "method": {"name": "r²SCAN", "program": "dft", "known_error": "In our tests on 21 metals, its reflectance near 633 nm missed the measured one by 4 percentage points in the median, but by 19 to 28 in copper, TiN and AuAl₂, and in an earlier test by 38 in VN."}, "notes": ["The spectrum is that of independent particles, without local fields or spin–orbit coupling. The free electrons' damping isn't calculated, but taken as 0.1 eV. The transitions between bands are smeared by 0.1 eV, and their lifetimes, which would smooth peaks and dips, are left out.", "A reflectance is a flat surface's at normal incidence, and the colour is that of its mirror reflection in daylight. They and ε are means over polarisations. The film is free-standing and has that mean ε, and the sunlight is AM1.5G. The sphere is far smaller than the wavelength, and a value for a range is a mean over photon energy.", "r²SCAN puts the filled d bands of Ag too high, so any transitions from them begin too low, in a true metal by some tenths of an eV.", "The lowest plasmon is taken as the first energy at which ε₁ rises through zero with an ε₂ under 2, or under 5 if that zero is sharp. The strongest peak of energy loss can lie far higher. Over 8 eV ε₁ often grazes zero, so the plasmon can be many eV wide, and another zero could have counted. Its energy hasn't been tested against measurement."], "structure": {"cell": {"a": 3.57, "c": 14.327}, "sites": [["Y", "1a", 0, 0, 0], ["Y", "2g", 0, 0, 0.2573], ["Sc", "1b", 0, 0, 0.5], ["Ag", "2h", 0.5, 0.5, 0.128], ["Ag", "2h", 0.5, 0.5, 0.3908]], "relaxed_in": "r²SCAN", "starting_structure": "a calculated one from the Alexandria database"}, "values": {"unscreened_plasma_energy_of_free_electrons_eV": 4.77, "least_unscreened_plasma_energy_over_polarisations_eV": 4.33, "polarisation_of_plasmon_and_onset": "across c", "lowest_plasmon_eV": 11.3, "interband_onset_eV": null, "reflectance_percent": {"450 nm": 35, "550 nm": 38, "633 nm": 51, "650 nm": 53}, "permittivity_at_633_nm": {"ε1": -3.6, "ε2": 6.4}, "interband_ε2": {"0.5 eV": 69, "0.75 eV": 52, "1 eV": 18, "1.25 eV": 8.8, "1.5 eV": 7.2, "2 eV": 6.0, "3 eV": 6.2, "5 eV": 5.5}, "plasmonic_quality_−ε1/ε2_at_633_nm": 0.56, "colour_CIELAB": {"L*": 70, "a*": 7, "b*": 6, "C*": 9}, "sunlight_absorbed_by_an_opaque_piece_percent": 39, "daylight_through_a_10_nm_film_percent": 52, "width_of_hyperbolic_range_eV": 0.0, "absorption_of_a_small_sphere_in_water_um2_per_um3": {"400 to 700 nm": 32, "700 to 1350 nm": 7.9}, "mean_interband_ε2_from_800_to_2500_nm": 28}, "ground_state": {"method": "r²SCAN", "program": "dft", "energy_above_hull_meV_per_atom": 8, "magnetic_order": "none"}, "notes_on_the_results": {"notes": ["The free electrons' plasma energy is 4.77 eV (5.0 across c and 4.3 along c). The plasmon is given for light polarised across c, where the crystal conducts best. That polarisation's ε₁ first rises through zero at 2.47 eV, but with an ε₂ of 7.0 that is too damped to count as a plasmon. The lowest zero that is sharp, or has little loss, is the plasmon at 11.30 eV.", "Up to 8 eV, the mean ε₂ of the transitions between bands has a local peak of 7.9 at 5.9 eV. For light polarised across c, the ε₂ of the transitions between bands is already over 1 at 0.3 eV, the lowest energy that is looked at, so no onset is given. A clear window, in which it stays under 1 just above the plasmon, is looked for only where the plasmon lies under 5 eV.", "The absorption of a small sphere of it in water has no strong, clear peak between 0.5 and 5 eV. The sphere's plasmon needs ε₁ near −3.5 and a small ε₂.", "From 2.47 eV to 2.75 eV, ε₁ is negative for one polarisation and positive for another. But to count as hyperbolic it has to be larger in size than ε₂ in both, and no such range is 0.05 eV wide. Within that stretch it comes nearest at 2.60 eV, where ε is 0.10 + 7.1i across c and −0.52 + 6.9i along c."]}, "run_times": {"this_property": ["r²SCAN single point with independent-particle optics (8 atoms, 324 k-points, 162-point k-mesh for the optics, 135 bands, k·p interpolation between the k-points): 65 s on 4 vCPUs (AMD EPYC)."]}}